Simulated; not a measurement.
{"title": "Selective deposition: binding and first reactions of SiMe₂(tBu)(NMe₂) [(tert-butyl)(dimethylamino)dimethylsilane] on methylated amorphous SiO₂ (a model of SiOCH), with 2.8 Si–CH₃ and 1.4 OH per nm²", "notation": "A star marks what is bound to the surface. Me is methyl, tBu is tert-butyl and NMe₂ is dimethylamido.", "series": [{"series": "Selective deposition: SiMe₂(tBu)(NMe₂) [(tert-butyl)(dimethylamino)dimethylsilane] on each surface", "what_changes": "the surface"}, {"series": "Selective deposition: each inhibitor on methylated amorphous SiO₂ (a model of SiOCH), with 2.8 Si–CH₃ and 1.4 OH per nm²", "what_changes": "the inhibitor"}], "method": {"slab": "The slab was cut from a glass that the learned potential PET-MAD-S 1.6 quenched from the melt, and that r²SCAN+rVV10 relaxed to zero stress. Its lower part is held, and the cut bonds there are capped with H or OH. That potential chose which silanols to condense, and CH₃ then took the place of four of the six OH that were left. One OH lies in the open, and the other is sheltered, on a Si that also bears a CH₃. r²SCAN+rVV10 relaxed that, and found none of a learned potential's annealed forms lower. For this record DFT relaxed all but the 34 held atoms of the slab's 109 (Si₂₉C₄H₂₀O₅₆), in a periodic cell of 12.05 by 12.04 Å at 91° (1.45 nm²) that is 32.5 Å high.", "dft": "Plane-wave PAW DFT, with a cutoff of 540 eV (around which the plane waves fade out), the Γ point alone, Gaussian smearing of 0.01 eV and a dipole correction. Each gas is one molecule in a box, at the same cutoff. Structures were converged on r²SCAN+rVV10's own forces, to 0.03 eV/Å unless a doubt says otherwise, by our optimiser, in which a learned potential only chooses the next point. Each energy is then a single point with a search for lower electronic states, magnetic ones included. The values in HSE06-D3(BJ), optB88-vdW, rev-vdW-DF2 and ωB97M-V are such single points on r²SCAN+rVV10's structures, and not those methods' own minima or saddles.", "search_for_poses": "Poses of the whole molecule were proposed by the learned potential PET-MAD-S 1.6.0 and another learned potential, from 240 starts and by brief heating. DFT relaxed 6 of the lowest. The bound state is the lowest that stayed whole, of those and of the reactions' own starts, and a lower one may exist.", "search_for_reactions": "The sorts of reaction were chosen by rule, from the molecule's groups and the face's sites. Each was searched with the potential PET-MAD (PET-MAD-S 1.6, learned from r²SCAN without spin), with D3(BJ) added, from many docked starts at a few sites of each kind and from the lowest poses, by climbing from half-made bonds and by driving them. A second search with a learned potential proposed further paths. DFT followed the likeliest paths of the likeliest sorts, going by their tops and by how firmly their products are held. A product is its own path's, and a lower one may lie at another site. A saddle has a negative curvature in DFT, and was followed down on both sides. No barrier was searched for between the gas, the bound state and a path's own start. A lower path, or another reaction altogether, may exist.", "warnings": "The optimiser's points go through the program's interface for dynamics, which can warn of a trajectory's energy whenever the search jumps to an unrelated structure. A real change of electronic state at a given structure shows against its single point, and is then listed as a doubt.", "states": "All of these are r²SCAN+rVV10's, unless a key names another method. An atom's number is its place in the cell, and a bonded neighbour is any atom within about 1.3 times the sum of the covalent radii, which at a saddle can be a mere contact. Energies count from the surface before the step, with any arriving gas far away. An imaginary wavenumber is from DFT's curvature along a direction that the optimiser's model gave, so its size is a lower limit. A slab's gap and edges are those of the whole thin slab at its k-points, surface states and underside included, so they aren't the material's own. Where a molecule has no bound empty level, its LUMO is a state of its box. The dipole is the whole cell's, and is positive where its positive end is on top. Lists of vibrations hold the other atoms still, and so can give a smaller imaginary one. Positions are those of the molecule and the atoms that hold it, with the vacuum along +z."}, "known_errors": ["This method's transition states missed our check against measurements: r²SCAN+rVV10 put 18 of 19, mostly of small molecules on silicon and metals, lower against the gas than experiments do, and was off by 0.38 eV on average (76% of their mean size, or 3.7 decades in a rate at 250 °C), and rev-vdW-DF2 by 0.30 eV (59%). A second check judged r²SCAN+rVV10's mean errors by pass marks that we fixed beforehand. Its measurements are mostly of small molecules, and its desorptions mostly of weakly bound ones, near 200 K. The 55 free-energy barriers to desorption from metals were 22% off, mostly too high, which passes, but is no better than guessing one value for all (rev-vdW-DF2 was 30% off, mostly too low, and misses). Without Au and Ag r²SCAN+rVV10's error is 32%, which would miss. The 31 on bare oxides and graphite were 18% off, which passes (rev-vdW-DF2 was 29% off, and misses). The 20 prefactors of desorption were 1.5 decades off, mostly too high, which only just passes, but is no better than guessing one value for all. The 16 free-energy barriers to a first reaction on metals were 26% off, mostly too low, which misses (rev-vdW-DF2 was 26% off, mostly too low, and misses). The 14 free-energy barriers to a layer's decomposition on metals were 51% off, mostly too high, which misses, and is no better than guessing one value for all (rev-vdW-DF2 was 50% off, and misses). The worst was four times too high, in a perfect layer that left its fragments no free site, and 3 more layers gave no value. The 10 chances that a precursor reacts at a collision were 4.2 decades off, too high in 8, which misses, and is no better than guessing one value for all (rev-vdW-DF2 was 4.0 decades off, too high in 8, and misses). About half of those references are our estimates from the dose that saturates a face, whereas the calculation is for its best site. The 12 chances that H₂ or CH₄ reacts at a collision with a metal were 1.6 decades off, too high in 12, which passes (rev-vdW-DF2 was 1.0 decades off, too high in 10, and passes). The 43 full layers' densities were 27% off, which misses. On metals the outcome was right for 42 of 43 molecules that react on heating, and 18 of 27 that leave whole, which misses. Another 5 of its slowest cases hadn't ended. No rate was checked for a precursor of Mo, Ru or Hf, on a native oxide, or for any precursor on a layer.", "In r²SCAN+rVV10, 39 bound states moved by 0.02 eV on average (1% of the binding), and by 0.2 eV at most. The tops of 34 fastest reactions moved by 0.11 eV (11% of the barrier): four were lower by 0.1 to 0.5 eV, and three were higher, the worst by 0.8 and 1.2 eV. Once a slower reaction's top fell by 0.5 eV, which made it the fastest. Both searches share their potentials and their rules for sites, so they can miss the same path.", "Outside the rates, energies are electronic ones, extrapolated to no smearing, with no zero-point, thermal or entropy terms and no spin–orbit coupling. They hold for this slab and coverage, and the slab's size wasn't varied for this case.", "The face is one ideal slab, without steps, defects or impurities other than any that its description names, and it carries one such molecule in each cell.", "These are calculated steps on ideal slabs, and no forecast of whether or where a film grows, even where the methods agree. A rule that we built on such steps called 22 of 50 published cases of selective deposition rightly (44%), where always saying “no selectivity” gets 25.", "The SiOCH slab may not be in its lowest form. "], "doubts": ["This is one patch of 1.5 nm² of one glass, whose sites differ from each other and from other patches'. It has strained small rings, and hollows about 5 Å deep. Its methyls are all on top, where a real low-k film also has them inside, and often pores."], "binding": {"value": {"quantity": "adsorption energy, which is negative where it binds. With its sign turned it's the barrier to desorption, if none lies in the way of adsorption", "eV": {"r²SCAN+rVV10": -0.86, "HSE06-D3(BJ)": -0.92, "optB88-vdW": -1.06, "rev-vdW-DF2": -0.81, "ωB97M-V": -0.85}, "agreement": "The slab's 5 methods with dispersion agree on the sign, and span 0.25 eV, or 29% of r²SCAN+rVV10's value."}, "relaxed_poses_above_the_lowest_in_r²SCAN+rVV10_eV": "0.00, 0.00, 0.00, 0.21, 0.26, 0.26. These are the relaxations' own energies, before any search for a lower magnetic state.", "held_by": "1 hydrogen bond between its N and the face's H", "shortest_distances_Å": {"its N to the face's H": 1.64}, "states": {"the surface alone": {"bonded_neighbours_Å": {"H107": "O106 0.96"}, "bader_charges_e": {"H107": 0.61}, "gap_eV": {"r²SCAN+rVV10": 6.29, "HSE06-D3(BJ)": 7.33}, "band_edges_from_the_vacuum_eV": {"r²SCAN+rVV10": {"highest_filled": -7.73, "lowest_empty": -1.43}, "HSE06-D3(BJ)": {"highest_filled": -8.57, "lowest_empty": -1.24}}, "dipole_e_Å": -0.13}, "the free molecule": {"bonded_neighbours_Å": {"Si110": "N133 1.73, C111 1.87, C115 1.87, C120 1.91", "N133": "C132 1.45, C134 1.45, Si110 1.73", "C134": "H138 1.09, H139 1.10, H140 1.10, N133 1.45"}, "bader_charges_e": {"Si110": 2.99, "N133": -1.53, "C134": 0.41}, "homo_lumo_gap_eV": {"r²SCAN+rVV10": 4.62, "HSE06-D3(BJ)": 4.98}}, "the bound molecule": {"bonded_neighbours_Å": {"H107": "O106 1.01", "Si110": "N133 1.78, C111 1.86, C115 1.88, C120 1.90", "N133": "C132 1.47, C134 1.47, Si110 1.78", "C134": "H138 1.09, H139 1.10, H140 1.10, N133 1.47"}, "bader_charges_e": {"H107": 0.63, "Si110": 2.97, "N133": -1.47, "C134": 0.36, "sum over the atoms from the gas": 0.08}, "gap_eV": {"r²SCAN+rVV10": 4.67, "HSE06-D3(BJ)": 5.47}, "dipole_e_Å": 0.24}}, "vibrations": {"method": "r²SCAN+rVV10, harmonic, with imaginary wavenumbers written as negative", "moving_atoms": "C8H22NSi", "zero_point_energy_less_the_reactants_eV": 0.06, "wavenumbers_per_cm": [3130, 3122, 3109, 3103, 3103, 3097, 3097, 3094, 3079, 3065, 3053, 3043, 3032, 3024, 3023, 3017, 2990, 2987, 2983, 2971, 2955, 2654, 1514, 1509, 1502, 1499, 1494, 1491, 1481, 1477, 1476, 1475, 1463, 1457, 1452, 1447, 1444, 1434, 1415, 1384, 1379, 1278, 1271, 1267, 1226, 1208, 1206, 1183, 1167, 1145, 1114, 1066, 1027, 1019, 995, 962, 953, 950, 949, 846, 830, 817, 784, 739, 690, 676, 625, 557, 419, 398, 389, 383, 348, 322, 307, 295, 280, 257, 252, 240, 236, 217, 207, 203, 185, 183, 162, 145, 106, 96, 85, 56, 49, 34, 30, 9]}, "positions_Å": "O106 11.31 0.98 15.76; H107 11.43 0.37 16.57; Si110 13.04 -0.47 18.76; C111 13.88 -2.08 18.34; H112 14.89 -2.09 18.76; H113 13.99 -2.23 17.26; H114 13.34 -2.94 18.75; C115 12.79 -0.38 20.62; H116 12.08 -1.15 20.95; H117 12.42 0.59 20.95; H118 13.74 -0.57 21.14; C119 14.57 0.74 16.73; C120 14.09 0.99 18.17; C121 15.32 1.10 19.08; C122 13.32 2.32 18.22; H123 15.16 1.59 16.38; H124 15.21 -0.14 16.67; H125 13.74 0.62 16.03; H126 15.91 0.18 19.09; H127 15.98 1.90 18.71; H128 15.05 1.35 20.11; H129 12.48 2.32 17.52; H130 12.95 2.54 19.22; H131 13.99 3.14 17.93; C132 10.86 -1.74 17.56; N133 11.44 -0.46 17.98; C134 10.42 0.36 18.65; H135 10.51 -2.33 18.41; H136 10.00 -1.55 16.91; H137 11.58 -2.33 17.00; H138 10.83 1.32 18.95; H139 9.59 0.55 17.96; H140 10.02 -0.14 19.54"}, "reactions": [{"sort": "exchange of its NMe₂ with the face's O–H", "equation": "O–H* + SiMe₂(tBu)(NMe₂) → O–SiMe₂(tBu)* + HNMe₂", "reacting_bonds": {"where_the_path's_search_began": "at an OH bonded to one Si, with that group's own hydrogen", "bonds_to_form": ["H107–N133", "Si110–O106"], "bonds_to_break": ["O106–H107"], "bonds_free_to_break_or_stay": ["Si110–N133"]}, "outcome": "One saddle was found on the path.", "clusters": "A value “on a cluster” is the slab's in ωB97M-V, plus the named method's less ωB97M-V's on C8H25NOSi2, which is cut from each structure around the reacting atoms, with H on its 3 cut bonds. A gas is its own cluster. Those runs are the DFT code's, all-electron and scalar-relativistic, with the functionals in x2c-TZVPPall with added diffuse functions, and with no counterpoise correction. CCSD(T) is on restricted Hartree–Fock orbitals, with a frozen core and frozen natural orbitals, in x2c-TZVPPall, and MP2 adds the step to x2c-QZVPPall with diffuse functions, without extrapolating. Whatever the cluster leaves out, such as most of a molecule's binding by dispersion, stays the hybrid's. As a test of the cut, the change from r²SCAN+rVV10 to ωB97M-V in the barrier differs by 0.05 eV between cluster and slab, or 9% of that value.", "values": [{"quantity": "barrier, from the bound molecule to the highest saddle", "eV": {"r²SCAN+rVV10": 0.58, "HSE06-D3(BJ)": 0.65, "optB88-vdW": 0.54, "rev-vdW-DF2": 0.59, "ωB97M-V": 0.5}, "agreement": "The slab's 5 methods with dispersion span 0.15 eV, or 26% of r²SCAN+rVV10's value."}, {"quantity": "energy of the highest saddle, from the reactants apart", "eV": {"r²SCAN+rVV10": -0.27, "CCSD(T) on a cluster": -0.33, "HSE06-D3(BJ)": -0.26, "optB88-vdW": -0.52, "rev-vdW-DF2": -0.23, "ωB97M-V": -0.35}, "agreement": "The slab's 5 methods with dispersion agree on the sign, and span 0.29 eV, or 107% of r²SCAN+rVV10's value."}, {"quantity": "reaction energy with all the products on the surface, from the reactants apart", "eV": {"r²SCAN+rVV10": -1.45, "CCSD(T) on a cluster": -1.53, "HSE06-D3(BJ)": -1.58, "optB88-vdW": -1.69, "rev-vdW-DF2": -1.34, "ωB97M-V": -1.52}, "agreement": "The slab's 5 methods with dispersion agree on the sign, and span 0.35 eV, or 24% of r²SCAN+rVV10's value."}, {"quantity": "reaction energy with the by-product in the gas, from the reactants apart", "eV": {"r²SCAN+rVV10": -1.05, "CCSD(T) on a cluster": -1.1, "HSE06-D3(BJ)": -1.13, "optB88-vdW": -1.14, "rev-vdW-DF2": -0.96, "ωB97M-V": -1.08}, "agreement": "The slab's 5 methods with dispersion agree on the sign, and span 0.18 eV, or 17% of r²SCAN+rVV10's value."}, {"quantity": "desorption energy of the by-product, which includes the surface's relaxation afterwards, with no barrier searched for", "eV": {"r²SCAN+rVV10": 0.4, "CCSD(T) on a cluster": 0.43, "HSE06-D3(BJ)": 0.45, "optB88-vdW": 0.55, "rev-vdW-DF2": 0.38, "ωB97M-V": 0.44}, "agreement": "The slab's 5 methods with dispersion agree on the sign, and span 0.17 eV, or 43% of r²SCAN+rVV10's value."}], "states": [{"state": "the path's start", "is": "a minimum", "energy_eV": -0.77, "lengths_Å": {"H107–N133": 1.67, "Si110–O106": 3.86, "O106–H107": 1.01, "Si110–N133": 1.78}, "bonded_neighbours_Å": {"O106": "H107 1.01, Si71 1.59", "H107": "O106 1.01", "Si110": "N133 1.78, C115 1.86, C111 1.87, C120 1.90", "N133": "C134 1.47, C132 1.47, Si110 1.78"}, "bader_charges_e": {"O106": -1.53, "H107": 0.64, "Si110": 2.97, "N133": -1.47, "sum over the atoms from the gas": 0.08}, "gap_eV": {"r²SCAN+rVV10": 4.63, "HSE06-D3(BJ)": 5.45}, "dipole_e_Å": 0.19}, {"state": "the saddle", "is": "a saddle", "energy_eV": -0.27, "lengths_Å": {"H107–N133": 1.03, "Si110–O106": 2.34, "O106–H107": 1.77, "Si110–N133": 1.92}, "angles_deg": {"O106–H107–N133": 118, "Si110–N133–H107": 98, "H107–O106–Si110": 66, "N133–Si110–O106": 69}, "imaginary_wavenumber_per_cm": 82, "bonded_neighbours_Å": {"O106": "Si71 1.56", "H107": "N133 1.03", "Si110": "C115 1.86, C111 1.91, C120 1.92, N133 1.92", "N133": "H107 1.03, C132 1.47, C134 1.48, Si110 1.92"}, "bader_charges_e": {"O106": -1.6, "H107": 0.48, "Si110": 2.93, "N133": -1.32}, "gap_eV": {"r²SCAN+rVV10": 5.16, "HSE06-D3(BJ)": 6.03}, "dipole_e_Å": 0.29}, {"state": "the path's end", "is": "a minimum", "energy_eV": -1.45, "lengths_Å": {"H107–N133": 1.01, "Si110–O106": 1.67, "O106–H107": 3.45, "Si110–N133": 4.25}, "bonded_neighbours_Å": {"O106": "Si71 1.60, Si110 1.67", "H107": "N133 1.01", "Si110": "O106 1.67, C111 1.85, C115 1.86, C120 1.89", "N133": "H107 1.01, C132 1.45, C134 1.45"}, "bader_charges_e": {"O106": -1.69, "H107": 0.35, "Si110": 3.03, "N133": -1.04}, "gap_eV": {"r²SCAN+rVV10": 3.86, "HSE06-D3(BJ)": 4.82}, "dipole_e_Å": -0.13}, {"state": "the surface after the step", "is": "a minimum", "lengths_Å": {"Si110–O106": 1.66}, "bonded_neighbours_Å": {"O106": "Si71 1.60, Si110 1.66", "Si110": "O106 1.66, C111 1.86, C115 1.86, C120 1.89"}, "bader_charges_e": {"O106": -1.69, "Si110": 3.03}, "gap_eV": {"r²SCAN+rVV10": 5.08, "HSE06-D3(BJ)": 5.9}, "band_edges_from_the_vacuum_eV": {"r²SCAN+rVV10": {"highest_filled": -6.32, "lowest_empty": -1.24}, "HSE06-D3(BJ)": {"highest_filled": -6.94, "lowest_empty": -1.03}}, "dipole_e_Å": 0.0}, {"state": "the leaving gas", "is": "a molecule of C₂H₇N", "lengths_Å": {"H107–N133": 1.01}, "bonded_neighbours_Å": {"H107": "N133 1.01", "N133": "H107 1.01, C132 1.45, C134 1.45"}, "bader_charges_e": {"H107": 0.34, "N133": -1.03}, "homo_lumo_gap_eV": {"r²SCAN+rVV10": 5.15, "HSE06-D3(BJ)": 5.6}}], "vibrations_at_its_top": {"method": "r²SCAN+rVV10, harmonic, with imaginary wavenumbers written as negative", "moving_atoms": "C8H22NOSi", "zero_point_energy_less_the_reactants_eV": 0.16, "wavenumbers_per_cm": [3195, 3167, 3150, 3148, 3129, 3127, 3118, 3113, 3103, 3092, 3088, 3082, 3064, 3057, 3048, 3045, 3038, 3022, 3010, 2997, 2988, 2986, 1514, 1505, 1504, 1500, 1493, 1489, 1484, 1483, 1478, 1472, 1462, 1459, 1451, 1447, 1441, 1437, 1419, 1409, 1377, 1369, 1279, 1270, 1257, 1240, 1221, 1203, 1200, 1140, 1110, 1041, 1029, 1024, 1023, 954, 949, 943, 930, 885, 860, 832, 813, 788, 738, 694, 639, 588, 537, 450, 407, 397, 386, 352, 341, 335, 328, 309, 299, 287, 275, 270, 259, 241, 238, 228, 224, 187, 183, 154, 133, 109, 103, 78, 56, 45, 36, 26, -81]}, "positions_Å": {"the saddle": "Si71 10.34 0.75 14.59; O106 11.18 0.93 15.90; H107 12.51 1.99 16.37; Si110 12.20 0.32 17.91; C111 13.48 0.05 19.30; H112 13.14 -0.76 19.94; H113 13.66 0.91 19.94; H114 14.44 -0.27 18.88; C115 12.13 -1.40 17.19; H116 13.09 -1.66 16.74; H117 11.35 -1.55 16.45; H118 11.98 -2.11 18.01; C119 9.43 0.17 18.32; C120 10.63 1.03 18.74; C121 10.35 2.49 18.36; C122 10.75 0.95 20.27; H123 8.53 0.53 18.84; H124 9.25 0.23 17.25; H125 9.56 -0.88 18.59; H126 10.24 2.61 17.28; H127 9.42 2.82 18.84; H128 11.13 3.17 18.72; H129 10.92 -0.07 20.62; H130 11.55 1.57 20.66; H131 9.81 1.30 20.72; C132 13.96 2.63 17.75; N133 13.26 1.60 16.96; C134 14.20 0.94 16.01; H135 14.79 2.17 18.29; H136 14.35 3.40 17.08; H137 13.28 3.09 18.46; H138 13.61 0.30 15.36; H139 14.71 1.69 15.41; H140 14.93 0.36 16.56", "the surface after the step": "Si71 10.30 0.72 14.51; O106 11.19 0.88 15.83; Si110 11.69 0.17 17.24; C111 13.55 0.33 17.27; H112 13.98 -0.17 18.14; H113 13.86 1.37 17.29; H114 13.98 -0.13 16.38; C115 11.15 -1.61 17.24; H116 11.64 -2.19 16.45; H117 10.08 -1.70 17.08; H118 11.39 -2.10 18.19; C119 9.39 0.69 18.73; C120 10.86 1.10 18.66; C121 10.94 2.61 18.41; C122 11.55 0.76 19.98; H123 8.86 1.30 19.47; H124 8.88 0.83 17.77; H125 9.27 -0.36 19.02; H126 10.43 2.89 17.49; H127 10.48 3.15 19.24; H128 11.98 2.95 18.33; H129 11.55 -0.32 20.18; H130 12.58 1.10 20.00; H131 11.02 1.24 20.82"}}], "rates": {"about": "Rates are by transition-state theory, from each named method's energies on r²SCAN+rVV10's structures, with a value for each temperature. The spread is the range of the methods' logarithms. rev-vdW-DF2 and optB88-vdW are close kin, so their agreement shows little. Gases are ideal, with their translation, rigid rotation, symmetry number and spin. Calculated vibrations are r²SCAN+rVV10's harmonic ones, of the whole molecule and of the surface's light atoms that it engages. A small imaginary one counts as real, and any under 50 cm⁻¹ is raised to that. Every site is taken to cover 0.2 nm², to match the calculated one, to ignore its neighbours and to trap each molecule that strikes it while it's empty. Desorption follows from that by detailed balance. “At once” marks a constant over kT/h, about 10¹³ s⁻¹, where this theory fails and no spread is given. A reaction's rate is how fast an unreacted site is converted for good, if that were its only reaction. A product can fall back until its by-product leaves, or until a further step uses it up, which is assumed to take a second. Only the time that a site spends unreacted is counted, so a rate can exceed that step's. The rate includes the wait for a molecule, so it can't exceed the collisions, and methods that all reach that limit may still differ on the barrier. Tunnelling, other conformers and a weakly bound molecule's free gliding are left out, so the spread isn't the whole error. These are single steps on an ideal face, and not rates of growth.", "celsius": [150, 250, 350, 450], "gas_pressure_Pa": 10, "log10_collisions_with_a_site_per_second": [4.3, 4.3, 4.2, 4.2], "the_whole_molecule": {"vibrations": "calculated", "entropy_of_adsorption_J_per_mol_K_at_250_C_and_1_bar": -212, "desorption": {"log10_prefactor_per_second_at_250_C": 19.1, "arrhenius_activation_energy_eV_at_250_C": {"r²SCAN+rVV10": 0.76, "rev-vdW-DF2": 0.72, "optB88-vdW": 0.96, "HSE06-D3(BJ)": 0.82, "ωB97M-V": 0.75}, "log10_rate_constant_per_second": {"r²SCAN+rVV10": [10.1, 11.8, 13.0, "at once"], "rev-vdW-DF2": [10.6, 12.2, "at once", "at once"], "optB88-vdW": [7.7, 9.9, 11.3, 12.4], "HSE06-D3(BJ)": [9.4, 11.2, 12.5, "at once"], "ωB97M-V": [10.2, 11.9, 13.0, "at once"], "spread": [2.9, 2.3, null, null]}}, "log10_share_of_sites_taken_if_it_did_not_react": {"r²SCAN+rVV10": [-5.8, -7.6, -8.8, -9.6], "rev-vdW-DF2": [-6.3, -8.0, -9.1, -9.9], "optB88-vdW": [-3.4, -5.6, -7.1, -8.2], "HSE06-D3(BJ)": [-5.1, -7.0, -8.3, -9.2], "ωB97M-V": [-5.8, -7.6, -8.8, -9.7], "spread": [2.9, 2.4, 2.0, 1.7]}}, "reactions": [{"equation": "O–H* + SiMe₂(tBu)(NMe₂) → O–SiMe₂(tBu)* + HNMe₂", "vibrations": "calculated", "over_its_transition_state_from_the_bound_molecule": {"log10_prefactor_per_second_at_250_C": 11.5, "arrhenius_activation_energy_eV_at_250_C": {"r²SCAN+rVV10": 0.66, "rev-vdW-DF2": 0.66, "optB88-vdW": 0.62, "HSE06-D3(BJ)": 0.73, "ωB97M-V": 0.58}, "log10_rate_constant_per_second": {"r²SCAN+rVV10": [3.6, 5.1, 6.2, 6.9], "rev-vdW-DF2": [3.6, 5.1, 6.1, 6.9], "optB88-vdW": [4.1, 5.5, 6.5, 7.2], "HSE06-D3(BJ)": [2.8, 4.5, 5.6, 6.4], "ωB97M-V": [4.6, 5.9, 6.8, 7.5], "spread": [1.8, 1.4, 1.2, 1.1]}}, "log10_reverse_rate_constant_per_second": {"r²SCAN+rVV10": [-4.5, -1.8, 0.1, 1.4], "rev-vdW-DF2": [-3.8, -1.2, 0.6, 1.9], "optB88-vdW": [-4.5, -1.8, 0.1, 1.5], "HSE06-D3(BJ)": [-6.2, -3.1, -1.1, 0.4], "ωB97M-V": [-4.5, -1.7, 0.1, 1.5], "spread": [2.4, 1.9, 1.7, 1.5]}, "desorption_of_its_by_product": {"log10_rate_constant_per_second": {"r²SCAN+rVV10": [12.6, "at once", "at once", "at once"], "rev-vdW-DF2": [12.8, "at once", "at once", "at once"], "optB88-vdW": [10.8, 11.8, 12.4, 12.9], "HSE06-D3(BJ)": [12.0, 12.8, "at once", "at once"], "ωB97M-V": [12.1, 12.9, "at once", "at once"], "spread": [2.0, null, null, null]}}, "log10_chance_that_a_colliding_molecule_reacts_before_it_leaves": {"r²SCAN+rVV10": [-6.4, -6.7, -6.8, -6.9], "rev-vdW-DF2": [-7.0, -7.1, -7.2, -7.2], "optB88-vdW": [-3.5, -4.3, -4.8, -5.2], "HSE06-D3(BJ)": [-6.6, -6.8, -6.9, -7.0], "ωB97M-V": [-5.5, -6.0, -6.2, -6.4], "spread": [3.5, 2.8, 2.4, 2.0]}, "log10_rate_per_site_per_second": {"r²SCAN+rVV10": [-2.1, -2.4, -2.6, -2.7], "rev-vdW-DF2": [-2.7, -2.9, -3.0, -3.0], "optB88-vdW": [0.8, -0.1, -0.6, -1.0], "HSE06-D3(BJ)": [-2.3, -2.5, -2.7, -2.8], "ωB97M-V": [-1.2, -1.7, -2.0, -2.2], "spread": [3.5, 2.8, 2.4, 2.0]}}]}, "run_times": ["placing of the adsorbate's starts, by geometry alone: 7 s on 4 vCPUs (AMD EPYC).", "relaxations with a learned potential, and not DFT, 2 runs (140 atoms): 3 to 55 s each on one shared H100.", "anneals by molecular dynamics, and relaxations with a learned potential, and not DFT, 2 runs (130 to 140 atoms): 32 to 46 s each on one shared H100.", "search for poses with the learned potential PET-MAD-S 1.6.0 and D3 (140 atoms): 1,377 s on 16 vCPUs (AMD EPYC).", "r²SCAN+rVV10 relaxation, with the learned potential PET-MAD choosing the steps, 11 runs (109 to 140 atoms): 42 to 337 s each on 16 vCPUs (AMD EPYC, Intel Xeon).", "r²SCAN+rVV10 single point, with a search for lower electronic states, 9 runs (109 to 140 atoms): 46 to 166 s each on 16 vCPUs (AMD EPYC, Intel Xeon).", "r²SCAN+rVV10 relaxation of a molecule in the DFT code, with the learned potential PET-MAD choosing the steps, 2 runs (10 to 31 atoms): 43 to 53 s each on 8 vCPUs (AMD EPYC, Intel Xeon).", "r²SCAN+rVV10 single point of a molecule in the DFT code, with a search for lower electronic states, 2 runs (10 to 31 atoms): 81 to 88 s each on 8 vCPUs (Intel Xeon).", "search for the step's paths with the learned potential PET-MAD and D3(BJ) (140 atoms): 2,753 s on 16 vCPUs (AMD EPYC).", "first guesses at the step's saddles with the learned potential PET-MAD and D3(BJ) (140 atoms): 845 s on 16 vCPUs (AMD EPYC).", "searches for saddles and their ends with a learned potential, and not DFT, 3 runs (140 atoms): 42 to 83 s each on one shared H100.", "turning groups about their bonds, with no energies: 4 s on 4 vCPUs (AMD EPYC).", "checks of the proposed structures with the learned potential PET-MAD and D3(BJ) (140 atoms): 215 s on 8 vCPUs (AMD EPYC).", "r²SCAN+rVV10 search for saddles and their ends in the DFT code, with the learned potential PET-MAD choosing the steps (140 atoms): 3,822 s on 32 vCPUs (Intel Xeon).", "rev-vdW-DF2 single point of a molecule in the DFT code, with a search for lower electronic states, 2 runs (10 to 31 atoms): 50 to 86 s each on 8 vCPUs (Intel Xeon).", "optB88-vdW single point of a molecule in the DFT code, with a search for lower electronic states, 2 runs (10 to 31 atoms): 48 to 100 s each on 8 vCPUs (Intel Xeon).", "HSE06-D3(BJ) single point of a molecule in the DFT code, with a search for lower electronic states (31 atoms): 67 s on 16 vCPUs (Intel Xeon).", "ωB97M-V single point of a molecule in the DFT code, with a search for lower electronic states (31 atoms): 252 s on 16 vCPUs (Intel Xeon).", "HSE06-D3(BJ) single point of a molecule in the DFT code, with a search for lower electronic states (10 atoms): 56 s on 8 vCPUs (Intel Xeon).", "ωB97M-V single point of a molecule in the DFT code, with a search for lower electronic states (10 atoms): 163 s on 8 vCPUs (Intel Xeon).", "rev-vdW-DF2 single point, with a search for lower electronic states, 2 runs (109 to 140 atoms): 34 to 50 s each on 16 vCPUs (AMD EPYC).", "optB88-vdW single point, with a search for lower electronic states, 2 runs (109 to 140 atoms): 43 to 44 s each on 16 vCPUs (AMD EPYC).", "HSE06-D3(BJ) single point, with a search for lower electronic states (109 atoms): 16 s on one H200.", "ωB97M-V single point, with a search for lower electronic states (109 atoms): 32 s on one H200.", "rev-vdW-DF2 single points on 4 structures in the DFT code, with a search for lower electronic states (140 atoms): 271 s on 16 vCPUs (Intel Xeon).", "optB88-vdW single points on 4 structures in the DFT code, with a search for lower electronic states (140 atoms): 373 s on 16 vCPUs (Intel Xeon).", "HSE06-D3(BJ) single points on 4 structures in the DFT code, with a search for lower electronic states (140 atoms): 2,319 s on 16 vCPUs (Intel Xeon).", "ωB97M-V single points on 4 structures in the DFT code, with a search for lower electronic states (140 atoms): 3,607 s on 16 vCPUs (Intel Xeon).", "r²SCAN+rVV10 force constants by finite differences in the DFT code, 13 runs (109 to 140 atoms): 55 to 2,460 s each on 16 vCPUs (AMD EPYC, Intel Xeon).", "r²SCAN+rVV10 force constants by finite differences in the DFT code, 2 runs (10 to 31 atoms): 716 to 4,009 s each on 8 vCPUs (Intel Xeon).", "HSE06-D3(BJ) single point, with a search for lower electronic states (140 atoms): 207 s on 16 vCPUs (AMD EPYC).", "ωB97M-V single point, with a search for lower electronic states (140 atoms): 1,669 s on 16 vCPUs (Intel Xeon).", "single points of a molecule or a capped cluster in HSE06-D3(BJ), ωB97M-V, r²SCAN+rVV10, in a triple-zeta basis, in the DFT code, 7 runs (6 to 37 atoms): 4 to 135 s each on 8 vCPUs (AMD EPYC, Intel Xeon).", "CCSD(T) of a molecule or a capped cluster in a triple-zeta basis, with MP2 in a quadruple-zeta one, in the DFT code, 2 runs (6 to 10 atoms): 6 to 37 s each on 8 vCPUs (AMD EPYC, Intel Xeon).", "CCSD(T) of a molecule or a capped cluster in a triple-zeta basis, with MP2 in a quadruple-zeta one, in the DFT code, 4 runs (31 to 37 atoms): 179 to 1,305 s each on 32 vCPUs (AMD EPYC, Intel Xeon).", "CCSD(T) of a molecule or a capped cluster in a triple-zeta basis, with MP2 in a quadruple-zeta one, in the DFT code (27 atoms): 218 s on 16 vCPUs (AMD EPYC)."]}